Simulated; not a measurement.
{"formula": "Nb2B3", "space_group": "Cmcm", "property": "dilute substitutional solute", "of": {"solute": "Si"}, "method": {"name": "r²SCAN supercell, relaxed in a fixed cell and corrected for its strain", "program": "dft", "known_error": "In pure non-magnetic metals, plain r²SCAN missed 22 measured heats of solution by 0.13 eV on average and up to 0.5, 32 changes of volume by 0.6 Å³ and up to 3.8, with transition metals' the worst, and 18 bindings with a vacancy by 0.07 eV and up to 0.2, and all three heats at saturation were 0.3 to 0.7 eV too high; no compound was checked."}, "notes": ["One atom of Si took the place of one of B or Nb in a supercell of 90 atoms that repeats every 9.4 Å, and the atoms were relaxed in the fixed cell. Each of five unlike sites was calculated.", "An element's sites are numbered in the order in which the structure lists them."], "structure": {"cell": {"a": 3.308, "b": 19.487, "c": 3.128}, "sites": [["Nb", "4c", 0, 0.0689, 0.25], ["Nb", "4c", 0, 0.7975, 0.25], ["B", "4c", 0, 0.3844, 0.25], ["B", "4c", 0, 0.477, 0.25], ["B", "4c", 0, 0.6652, 0.25]], "relaxed_in": "r²SCAN", "starting_structure": "a calculated one from the Materials Project"}, "values": {"replaces": "B", "site": ["B", "4c", 0, 0.6652, 0.25], "heat_of_solution_from_its_element_eV": 1.2, "chemical_potential_of_the_replaced_atom_for_that_heat_from_its_element_eV": -0.56, "heat_of_solution_at_saturation_eV": 1.4, "change_of_volume_Å3_per_solute_atom": 7.8}, "ground_state": {"method": "r²SCAN", "program": "dft", "energy_above_hull_meV_per_atom": 0, "magnetic_order": "none"}, "notes_on_the_results": {"notes": ["Its heat of solution on B3 is 1.20 eV, counted from Si (space group Fd-3m). That is for the growth of the host that favours the solute most, with a chemical potential, counted from the element at 0 K, of −0.56 eV for B, in equilibrium with solid Nb₃B₄ from the Materials Project. The heat would be 2.07 eV on B1, 2.36 eV on B2, 2.53 eV on Nb2 and 3.95 eV on Nb1, in the growth that favours each. So those differences needn't be site preferences. The Si prefers the site of B3 to that of Nb2 by 1.52 eV where the host is grown poorest in B, and the site of B3 to that of Nb2 by 1.21 eV where it is poorest in Nb. At saturation the heat on B3 is 1.40 eV, with chemical potentials, counted from the elements at 0 K, of −0.20 eV for Si and −0.56 eV for B, in equilibrium with solid Nb₃B₄ from the Materials Project and solid NbSi₂ from the Materials Project. The higher the heat at saturation, the less dissolves.", "With the Si on B3, relaxing moves the nearest atoms: 2 B by 0.11 Å outwards. The Si ends 0.11 Å off the site, and as nearest neighbours has 2 B at 2.01 Å. By the cell's stress and the host's bulk modulus, each atom of Si would swell the crystal by 7.8 Å³, or 78% of a mean atom's volume. For the fixed cell's strain, 0.04 eV has been taken off its energy there. For a large misfit, larger cells changed the heats by up to 0.2 eV in our three tests, and may change them by more. This state has no moments, and no run started with one on the solute.", "On B1 the Si would change the volume by +8.3 Å³, has next to no moment, and has 3 B at 1.96 to 1.99 Å. On B2 it would change the volume by +8.6 Å³, has next to no moment, and has 3 B at 1.95 Å. On Nb2 it would change the volume by −2.9 Å³, has next to no moment, and has 7 B at 2.26 to 2.66 Å and 4 Nb at 2.67 Å. On Nb1 it would change the volume by +0.1 Å³, ends 0.52 Å off the site, has a moment of 0.25 μB, and has 6 B at 2.16 to 2.30 Å.", "No site between the atoms was calculated. Each cell was relaxed again after the Si had been pushed 0.3 Å off its place, so that no symmetry could hold it. That gained no more than 0.02 eV. A lower form may still have been missed. Zero-point motion and the entropy of vibrations are left out."]}, "run_times": {"this_property": ["Choice of a supercell: 3 s on 16 vCPUs (AMD EPYC).", "r²SCAN single point, 13 runs: from 18 s (10 atoms, 1,296 k-points) to 4.3 min (90 atoms, 144 k-points, spin-polarised) on 16 vCPUs (AMD EPYC), summing to 16 min.", "r²SCAN relaxation in a fixed cell, 16 runs (90 atoms, 16 k-points): from 21 s (4 steps) to 1.8 min (spin-polarised, 6 steps) on 16 vCPUs (AMD EPYC), summing to 11 min.", "Together these used 7.4 vCPU-hours.", "Its runs, timed or not, include those on the perfect crystal, but not any shared ones behind its elements' energies and its competing phases."]}}